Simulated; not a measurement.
{"material": "amorphous Ti₇₂Ta₂₈ oxide", "nominal_atomic_percent": {"O": 68.15, "Ta": 8.92, "Ti": 22.93}, "how_its_cells_were_made": "The learned potential PET-MAD-S 1.6 cooled 6 melts of about 100 atoms (starting temperature 3500 to 4200 K) at 78 to 92 K/ps, with its pressure corrected to DFT's, to 45% of their starting temperature, and then to 300 K in a few ps. VASP, in r²SCAN+rVV10 without spin, then relaxed each glass's atoms and volume at 0 K. Springs kept the hot anions from pairing. So fast a quench leaves more disorder than a real glass has, and the composition may really crystallise or unmix.", "cell": "Number 5 of 6. One cell's values scatter about the glass's.", "atoms_in_the_cell": {"O": 66, "Ta": 8, "Ti": 23}, "structure": {"method": "A learned potential's quench, last relaxed in r²SCAN+rVV10 by our DFT code.", "cubic_cell_side_angstrom": 10.409, "positions_angstrom": {"O": [[1.96, 2.89, 7.16], [5.06, 7.08, 7.6], [7.74, 10.0, 2.44], [9.65, 2.53, 7.04], [0.0, 2.38, 2.58], [0.83, 5.56, 7.0], [6.6, 3.92, 4.2], [1.05, 7.07, 0.22], [7.08, 2.5, 6.47], [2.43, 2.52, 0.68], [1.46, 4.2, 9.17], [7.94, 9.51, 5.14], [3.94, 3.87, 8.25], [3.4, 5.21, 1.02], [0.16, 7.95, 8.14], [5.87, 0.26, 4.5], [3.14, 5.07, 5.7], [1.43, 0.05, 1.98], [5.23, 4.61, 2.39], [6.92, 6.28, 2.16], [2.72, 7.78, 5.98], [3.42, 1.18, 8.62], [6.69, 4.43, 8.58], [7.84, 7.75, 0.0], [3.58, 10.29, 5.86], [0.76, 5.78, 4.28], [3.66, 10.13, 3.0], [8.98, 4.76, 3.36], [9.33, 5.71, 9.16], [10.0, 8.8, 1.13], [6.72, 10.28, 10.04], [4.55, 2.76, 5.72], [5.83, 2.07, 8.61], [5.24, 2.91, 0.46], [0.66, 1.6, 9.49], [8.49, 0.18, 7.13], [7.62, 4.6, 0.46], [2.64, 4.11, 3.38], [2.84, 6.24, 8.84], [7.66, 6.89, 7.7], [1.92, 7.93, 3.18], [2.17, 1.58, 4.55], [0.53, 0.28, 6.8], [4.44, 2.45, 3.21], [8.42, 1.71, 4.54], [10.36, 9.97, 4.29], [8.34, 2.15, 9.43], [9.38, 0.8, 1.07], [7.51, 2.56, 1.93], [5.59, 8.28, 2.58], [9.38, 9.89, 9.4], [9.54, 7.62, 3.21], [5.48, 8.22, 5.44], [8.73, 5.14, 6.03], [3.8, 7.84, 0.78], [9.74, 7.63, 5.84], [7.35, 7.02, 4.65], [1.95, 9.55, 10.12], [5.59, 6.39, 10.28], [4.15, 6.3, 3.69], [5.64, 5.04, 6.08], [0.09, 3.29, 4.92], [4.11, 9.06, 8.62], [0.65, 4.69, 1.56], [4.33, 0.19, 0.45], [5.81, 10.26, 7.21]], "Ta": [[4.6, 4.14, 4.44], [2.47, 6.65, 4.56], [8.21, 9.51, 0.54], [5.06, 6.6, 1.81], [0.99, 1.92, 5.93], [7.33, 4.45, 2.5], [5.12, 0.33, 9.04], [1.7, 5.39, 0.2]], "Ti": [[5.45, 3.5, 7.36], [3.97, 3.31, 1.58], [6.55, 8.97, 3.97], [0.82, 4.1, 3.31], [3.17, 9.58, 1.25], [9.66, 9.49, 5.92], [7.03, 0.66, 6.01], [4.29, 7.24, 9.24], [2.4, 4.9, 7.47], [8.61, 3.33, 5.7], [9.12, 6.42, 4.44], [6.89, 3.15, 9.92], [3.92, 0.87, 4.28], [7.62, 6.09, 9.53], [9.72, 6.48, 7.5], [0.4, 8.9, 2.85], [2.28, 2.42, 9.13], [0.71, 1.47, 1.15], [0.49, 8.66, 9.82], [6.44, 6.69, 6.31], [9.46, 1.19, 8.45], [8.58, 1.37, 2.73], [4.2, 8.87, 6.65]]}}, "density": {"method": "The volume that VASP's r²SCAN+rVV10 gave after the learned potential's quench.", "known_error": "It was 4% from the measured density (root mean square) in 45 oxide glasses and dense films.", "g_per_cm3": 5.31}, "thermal_conductivity": {"method": "Calculated by the harmonic theory of Allen and Feldman, in r²SCAN+rVV10 without spin, by our plane-wave PAW DFT code. That relaxed the cell's atoms again at its volume, to 0.003 eV/Å, and found its force constants by perturbation theory, at 500 eV and Γ. They were interpolated to 4×4×4 wavevectors, with the long-ranged forces of the Born charges. A mode's diffusivity sums its couplings to the others by the heat flux, and we gave that sum's delta function a Gaussian's standard deviation of 1.2 meV, which is four spacings of the lower half of the modes. The modes have Bose–Einstein statistics, and the structure is frozen at every temperature. Anharmonicity, the long free paths of sound waves, any electrons' heat and a film's interfaces are left out.", "known_error": "It usually reads low, and it failed its check on films. For about 55 bulk oxide glasses at room temperature, it gave a median 0.8 of the measured value, and 0.65 to 1.1 for eight in ten. About a quarter of those were measured as diffusivities, which we multiplied by our own heat capacities. For 19 oxide and nitride films the median was 0.8 too, but that range was 0.5 to 1.6, and it predicted the changes between one laboratory's films no better than assuming none. In–Zn and In–Ga–Zn oxides read 0.45 to 0.75, and no oxide of Hf or Zr could be checked. Other temperatures are nearly unchecked, and the cold values can be much lower still, as Si₃N₄'s was at 100 K.", "at_300_k_w_per_m_k": 1.02, "along_x_y_and_z_at_300_k_w_per_m_k": [0.971, 0.983, 1.11], "by_temperature_w_per_m_k": {"100 K": 0.446, "150 K": 0.661, "200 K": 0.822, "250 K": 0.938, "300 K": 1.02, "400 K": 1.13, "500 K": 1.19, "600 K": 1.23}}, "dielectric_response": {"method": "Perturbation theory in r²SCAN+rVV10 by our DFT code, on a shifted 2×2×2 mesh, with the ions' part from the harmonic modes at Γ. One soft mode can dominate that part in a cell.", "known_error": "These weren't themselves checked against measurements. In 356 oxide cells both constants were a median 2% above those of a method in VASP, whose static constant erred by about 25% against measured oxides. That one was 1.6 to 1.8 times too high for five of nine films with much La or Zr, and only 0.4 to 0.6 of the four highest measured constants, those of Nb₂O₅, SrTa₂O₆, LaLuO₃ and a bismuth borate.", "electronic_dielectric_constant": 5.43, "static_dielectric_constant": 28.6, "mean_born_charges_e": {"O": -2.68, "Ta": 6.46, "Ti": 5.44}}, "run_times": ["r²SCAN+rVV10 relaxation, perturbation theory with a field and Allen–Feldman sums in our DFT code (97 atoms): 527 s on 16 vCPUs (AMD EPYC)."]}